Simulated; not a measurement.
{"formula": "PdAsO4", "space_group": "C2/c", "property": "refractive index and optical absorption", "method": {"name": "r²SCAN by independent particles, moved to HSE06's gap, without excitons, local fields, phonons or spin–orbit coupling", "program": "dft", "known_error": "We have no test on magnets, and in our tests on 54 other crystals with direct gaps over 1.2 eV, it missed the refractive index measured below the gap by 3% on average."}, "notes": ["The onsets share the error of HSE06's gap. In our one test on a magnet of a 4d or 5d metal HSE06's gap was about 2 eV wider than the measured one, and in 44 magnetic insulators of 3d metals it missed by 0.7 eV on average.", "The remaining notes are on the crystal's structure and ground state.", "r²SCAN can choose the wrong magnetic order, or give one to a crystal that really has none."], "caution": "Some of these results are doubtful; see the notes after them.", "values": {"refractive_index_at_long_wavelengths": 2.31, "electronic_permittivity": 5.35, "refractive_index_at_589_nm": 3.0, "refractive_index_at_589_nm_by_polarisation": {"at 19° from a": 2.31, "along b": 2.68, "at 25° from c": 3.8}, "birefringence_at_long_wavelengths": 0.652, "birefringence_at_589_nm": 1.481, "abbe_number": null, "onset_of_direct_absorption_at_1_per_μm_eV": 1.63, "onset_above_band_gap_eV": 0.0, "onset_of_direct_absorption_at_10_per_μm_eV": 1.69, "direct_absorption_at_589_nm_per_μm": 8.9, "efficiency_of_an_ideal_solar_cell_0.5_μm_thick_by_direct_absorption_percent": 30.1}, "structure": {"cell": {"a": 8.072, "b": 5.688, "c": 7.819, "beta": 96.58}, "sites": [["Pd", "4c", 0.25, 0.25, 0], ["As", "4e", 0, 0.0705, 0.25], ["O", "8f", 0.021, 0.2355, 0.0746], ["O", "8f", 0.1755, 0.1034, 0.7837]], "relaxed_in": "r²SCAN", "starting_structure": "a calculated one from the Alexandria database"}, "ground_state": {"method": "r²SCAN", "program": "dft", "energy_above_hull_meV_per_atom": 116, "magnetic_order": "antiferromagnetic"}, "notes_on_the_results": {"notes": ["Every transition is moved up by 1.33 eV, which makes the least direct gap 1.63 eV, as in HSE06. That is also its band gap.", "The transition across r²SCAN's least direct gap is weak: its Kane energy 2|p|²/m is 0.02 eV, as a mean over polarisations. No transition at that point up to 3.0 eV higher has a mean Kane energy of 1 eV. But absorption is strong just above that gap, so the transition across the least direct gap doesn't describe the edge.", "The polarisations' onsets lie close together: their spread, from where one reaches 1 per μm to where all do, is 0.06 eV.", "Up to 9 eV, the mean ε₂, smoothed by 0.1 eV, has 6 peaks, of which the lowest in energy and the most prominent are 3.1 at 1.8 eV, 6.3 at 2.3 eV, 3.3 at 3.4 eV and 5.5 at 6.0 eV.", "Light of 589 nm lies above the direct gap, so the index there is the real part of a complex one, which we haven't tested and which can change fast with the wavelength. The mean index doesn't rise from 656 nm to 486, where it is 2.28 and 1.83, so it has no Abbe number.", "Sunlight (AM1.5G) offers 24.6 mA/cm² above the band gap of 1.63 eV, of which a film 500 nm thick on a mirror, with no reflection at its front, absorbs 24.5. With only the radiative loss of a perfect absorber with that gap, a film's efficiency would be 30.1%. That is as uncertain as the absorption near the edge.", "The shift exceeds the gap that it corrects, so the strength of the absorption near the edge is uncertain. Where that absorption is strong, the index is uncertain too, even at long wavelengths. In a magnet one shift for all transitions is crude, and those within an ion's own shell, which colour many such crystals, are missing.", "HSE06 can hold up moments and open a false gap in a compound of a 4d or 5d metal that is really a metal, as many ruthenates and molybdates are.", "The remaining notes are on the crystal's structure and ground state.", "Without a U, the gap in r²SCAN of a compound with moments on an open d shell can be several times too narrow."]}, "run_times": {"this_property": ["HSE06 single point with band energies (24 atoms, 24 k-points, bands at 8 k-points, spin-polarised): 65 s on 16 vCPUs (Intel Xeon).", "r²SCAN single point with independent-particle optics (24 atoms, 250 k-points, 209 bands, k·p interpolation between the k-points, spin-polarised): 2.5 min on 16 vCPUs (Intel Xeon).", "r²SCAN single point with independent-particle optics (24 atoms, 250 k-points, 1 k-point for the optics, 48 empty bands, spin-polarised): 2.5 min on 16 vCPUs (Intel Xeon).", "Together these used 99 vCPU-minutes."]}}